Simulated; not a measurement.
{"formula": "Cu2RhTeO6", "space_group": "P-1", "property": "magnetic ground state among collinear orders", "method": {"name": "r²SCAN", "program": "dft", "known_error": "On insulators without a U in our tests, it told rightly whether a magnet has a net moment or is an antiferromagnet in 124 of 135, missed measured ordered moments by 0.4 μB on average, and gave an order to 9 of 22 that really have none. Its competing phases and elements may have used any of our builds. Put on one zero, their energies agreed within 0.13 meV per atom in nine of ten, but about one magnetic run in fifty ended in another state."}, "notes": ["The moments are spins alone, and a site's is that within a sphere whose radius is about 0.4 of its atom's shortest bond.", "A label such as Cu2 counts that element's sites, in the structure's order.", "The values with spin–orbit coupling rest on a further run, with no atom moved and the spins started along c. All the others leave it out.", "r²SCAN binds monovalent Cu in oxides too weakly against divalent Cu and the metal, by about 0.1 eV for each Cu atom in our test against measurement. So it makes Cu₂O unstable against CuO and Cu, though the real one is stable."], "caution": "Some of these results are doubtful; see the notes after them.", "values": {"magnetic_order": "ferromagnetic", "kind_of_order_is_decided_in_this_method": false, "net_moment_μB_per_formula_unit": 1.0, "magnetisation_T": 0.095, "site_moments_μB": {"Cu2": 0.43, "Cu1": 0.34, "O2": 0.03, "O4": 0.06, "O3": 0.09}, "with_spin_orbit": {"sizes_of_spin_moments_μB": {"Cu": 0.38}, "net_spin_moment_μB_per_formula_unit": 0.99}, "without_it_on_the_same_k_points": {"sizes_of_spin_moments_μB": {"Cu": 0.38}, "net_spin_moment_μB_per_formula_unit": 1.0}, "list_of_orders": [{"order": "parallel spins", "energy_meV_per_magnetic_atom": 0}, {"order": "spins opposed in none of the Cu1–Cu1 pairs at 3.35 Å, all of the Cu2–Cu2 pairs at 4.59 Å and none at 4.73 Å", "energy_meV_per_magnetic_atom": 0.3}, {"order": "spins opposed in none of the Cu1–Cu1 pairs at 3.35 Å, none of the Cu2–Cu2 pairs at 4.59 Å and all at 4.73 Å", "energy_meV_per_magnetic_atom": 0.3}]}, "structure": {"cell": {"a": 5.382, "b": 6.984, "c": 7.386, "alpha": 75.72, "beta": 71.65, "gamma": 71.04}, "sites": [["Cu", "2i", 0.121, 0.1923, 0.354], ["Cu", "2i", 0.3073, 0.6951, 0.7547], ["Rh", "2i", 0.2475, 0.0948, 0.9121], ["Te", "2i", 0.2643, 0.7059, 0.2549], ["O", "2i", 0.1251, 0.1675, 0.6671], ["O", "2i", 0.1638, 0.8116, 0.9863], ["O", "2i", 0.2442, 0.6942, 0.5193], ["O", "2i", 0.2981, 0.4284, 0.2613], ["O", "2i", 0.3427, 0.0042, 0.1785], ["O", "2i", 0.3475, 0.3569, 0.8514]], "relaxed_in": "r²SCAN", "starting_structure": "a calculated one from the Alexandria database"}, "ground_state": {"method": "r²SCAN", "program": "dft", "energy_above_hull_meV_per_atom": 109}, "notes_on_the_results": {"notes": ["By their coarse meshes of k-points, the list's energies can be several meV off.", "The crystal's relaxation began in space group C2/c with 20 atoms in the primitive cell, and didn't keep that symmetry.", "The magnetic order is undecided, since the lowest states are too close to rank with confidence. One of them has opposed spins and no net moment, and the values are for another.", "This is the lowest state found from 35 collinear starts. The list's distances and energies, per Cu, are from rougher runs with fewer k-points, on one structure close to the final one. In the rougher runs, an opposed order at +1.5 meV per Cu has a gap in r²SCAN that is 0.20 eV wider than parallel spins'. The list leaves out further states, from +1.4 up.", "Parallel spins gain 41 meV per Cu by a distortion that changes the crystal's symmetry, to which an opposed order led.", "Without a U, the gap in r²SCAN of a compound with moments on an open d shell can be several times too narrow."]}}